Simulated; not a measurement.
{"series": "infrared bands: dissociative adsorption, as the site's atoms change (reaction: BH₃(g) → BH₂* + H*; crystal: Si; face: (110); cover of the other sites: H; site: two bonded surface atoms)", "what_changes": "the site's atoms", "about": "These values are gathered from the members' own records, and the series may have further members that aren't given here. A pair of members is compared in the methods that have both. The methods disagree on it if two put it in opposite orders, each by more than any stated margin, and it's otherwise too close to tell if one is within that margin. Signs are counted likewise. A percentage is null where the mean size is within the margin. Agreement between methods doesn't show that they're right.", "quantities": [{"quantity": "the harmonic wavenumber of the mean M–H stretch of MH₂, after the step, in cm⁻¹", "methods_and_checks": ["Plane-wave PAW DFT on slabs in VASP 6.6.1, with each method's force constants at its own minimum, for the atoms around the named group alone. In the quantity's name, M stands for an added group's central atom, A for one of the face's own atoms other than C, N, O or a chalcogen, and Hal for a halogen. A mean is over r²SCAN+rVV10's modes of that motion, by our code's assignment, whatever their phase or intensity, so neither it nor a highest mode need be where a member's band peaks. The other methods' modes are matched to those. Anharmonicity, which these values lack, lowers a stretch of H by about 4%, or more if it's hydrogen-bonded. Against 31 measured bands of groups on semiconductors, r²SCAN+rVV10's wavenumbers (with anharmonicity for stretches of H, and otherwise harmonic) are a median 0.6% off, or 12 cm⁻¹, with 12 too high. 30 are within 6%, and the worst is 7% off. Of 23 differences of 20 cm⁻¹ or more between like bands, 23 have the right sign, and their median error is 30%. That passed our marks, which were a median of 2.5%, nine in ten within 6%, four signs in five, and differences to 50%."], "members": [{"member": "at two bonded surface atoms (bare Ge and bare Ge)", "note": "Here it's the mean B–H stretch of BH₂ on Ge.", "r²SCAN+rVV10": 2628.0, "rev-vdW-DF2": 2568.0}, {"member": "at two bonded surface atoms (bare Si and bare Si)", "note": "Here it's the mean B–H stretch of BH₂ on Si.", "r²SCAN+rVV10": 2614.0, "rev-vdW-DF2": 2554.0}], "agreement": {"margin": 10.0, "rev-vdW-DF2 against r²SCAN+rVV10": {"on_each_member's_sign": {"agree": 2, "disagree": 0}, "on_each_pair's_order": {"agree": 1, "disagree": 0}, "mean_difference": -60.0, "mean_absolute_difference_as_percent_of_the_mean_size": 2.3, "mean_absolute_difference_in_changes_between_members_as_percent_of_their_mean_size": 0.0}}}, {"quantity": "the harmonic wavenumber of the highest heavy-atom stretch of MH₂, after the step, in cm⁻¹", "methods_and_checks": ["Plane-wave PAW DFT on slabs in VASP 6.6.1, with each method's force constants at its own minimum, for the atoms around the named group alone. In the quantity's name, M stands for an added group's central atom, A for one of the face's own atoms other than C, N, O or a chalcogen, and Hal for a halogen. A mean is over r²SCAN+rVV10's modes of that motion, by our code's assignment, whatever their phase or intensity, so neither it nor a highest mode need be where a member's band peaks. The other methods' modes are matched to those. Anharmonicity, which these values lack, lowers a stretch of H by about 4%, or more if it's hydrogen-bonded. Against 31 measured bands of groups on semiconductors, r²SCAN+rVV10's wavenumbers (with anharmonicity for stretches of H, and otherwise harmonic) are a median 0.6% off, or 12 cm⁻¹, with 12 too high. 30 are within 6%, and the worst is 7% off. Of 23 differences of 20 cm⁻¹ or more between like bands, 23 have the right sign, and their median error is 30%. That passed our marks, which were a median of 2.5%, nine in ten within 6%, four signs in five, and differences to 50%."], "members": [{"member": "at two bonded surface atoms (bare Ge and bare Ge)", "note": "Here it's the highest heavy-atom stretch of BH₂ on Ge.", "r²SCAN+rVV10": 581.0, "rev-vdW-DF2": 570.0}, {"member": "at two bonded surface atoms (bare Si and bare Si)", "note": "Here it's the highest heavy-atom stretch of BH₂ on Si.", "r²SCAN+rVV10": 674.0, "rev-vdW-DF2": 659.0}], "agreement": {"margin": 10.0, "rev-vdW-DF2 against r²SCAN+rVV10": {"on_each_member's_sign": {"agree": 2, "disagree": 0}, "on_each_pair's_order": {"agree": 1, "disagree": 0}, "mean_difference": -13.0, "mean_absolute_difference_as_percent_of_the_mean_size": 2.1, "mean_absolute_difference_in_changes_between_members_as_percent_of_their_mean_size": 4.3}}}, {"quantity": "the harmonic wavenumber of the mean scissor of MH₂, after the step, in cm⁻¹", "methods_and_checks": ["Plane-wave PAW DFT on slabs in VASP 6.6.1, with each method's force constants at its own minimum, for the atoms around the named group alone. In the quantity's name, M stands for an added group's central atom, A for one of the face's own atoms other than C, N, O or a chalcogen, and Hal for a halogen. A mean is over r²SCAN+rVV10's modes of that motion, by our code's assignment, whatever their phase or intensity, so neither it nor a highest mode need be where a member's band peaks. The other methods' modes are matched to those. Anharmonicity, which these values lack, lowers a stretch of H by about 4%, or more if it's hydrogen-bonded. Against 31 measured bands of groups on semiconductors, r²SCAN+rVV10's wavenumbers (with anharmonicity for stretches of H, and otherwise harmonic) are a median 0.6% off, or 12 cm⁻¹, with 12 too high. 30 are within 6%, and the worst is 7% off. Of 23 differences of 20 cm⁻¹ or more between like bands, 23 have the right sign, and their median error is 30%. That passed our marks, which were a median of 2.5%, nine in ten within 6%, four signs in five, and differences to 50%."], "members": [{"member": "at two bonded surface atoms (bare Ge and bare Ge)", "note": "Here it's the mean scissor of BH₂ on Ge.", "r²SCAN+rVV10": 1120.0, "rev-vdW-DF2": 1085.0}, {"member": "at two bonded surface atoms (bare Si and bare Si)", "note": "Here it's the mean scissor of BH₂ on Si.", "r²SCAN+rVV10": 1128.0, "rev-vdW-DF2": 1097.0}], "agreement": {"margin": 10.0, "rev-vdW-DF2 against r²SCAN+rVV10": {"on_each_member's_sign": {"agree": 2, "disagree": 0}, "on_each_pair's_order": {"agree": 0, "disagree": 0, "too_close_to_tell": 1}, "mean_difference": -33.0, "mean_absolute_difference_as_percent_of_the_mean_size": 2.9, "mean_absolute_difference_in_changes_between_members_as_percent_of_their_mean_size": null}}}]}